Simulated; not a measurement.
{"formula": "Ni8Ge2P", "space_group": "Immm", "property": "electric field gradients and quadrupole couplings", "method": {"name": "r²SCAN", "program": "our DFT code", "known_error": "In our tests on 74 crystals, 83 quadrupole couplings of various elements lay typically 10% from the measured ones, and within 25% four times in five, though small ones can be far off."}, "notes": ["The gradients are for atoms at rest. Vzz is the tensor's principal value of largest size. A coupling is the size of eQVzz/h, for the isotope's tabulated quadrupole moment Q (Stone, IAEA, INDC(NDS)-0833, 2021). A site's number counts its element's sites in the structure's order."], "caution": "Some of these results are doubtful; see the notes after them.", "structure": {"cell": {"a": 3.991, "b": 5.107, "c": 12.155}, "sites": [["Ni", "4g", 0, 0.2445, 0], ["Ni", "4i", 0, 0, 0.186], ["Ni", "8l", 0, 0.2443, 0.3611], ["Ge", "4j", 0.5, 0, 0.3206], ["P", "2b", 0, 0.5, 0.5]], "relaxed_in": "r²SCAN", "starting_structure": "a calculated one from the Alexandria database"}, "values": {"sites": {"Ni1": {"Vzz_1e21_V_per_m2": -1.32, "asymmetry": 0.04, "isotope": "61Ni", "quadrupole_coupling_size_MHz": 5.19, "highest_NQR_line_MHz": 2.59}, "Ni2": {"Vzz_1e21_V_per_m2": 1.04, "asymmetry": 0.97, "isotope": "61Ni", "quadrupole_coupling_size_MHz": 4.06, "highest_NQR_line_MHz": 2.32}, "Ni3": {"Vzz_1e21_V_per_m2": 1.12, "asymmetry": 0.46, "isotope": "61Ni", "quadrupole_coupling_size_MHz": 4.39, "highest_NQR_line_MHz": 2.27}, "Ge": {"Vzz_1e21_V_per_m2": -4.43, "asymmetry": 0.36, "Vzz_axis": "along a", "isotope": "73Ge", "quadrupole_coupling_size_MHz": 21.0, "highest_NQR_line_MHz": 3.46}, "P": {"Vzz_1e21_V_per_m2": 4.76, "asymmetry": 0.01}}}, "ground_state": {"method": "r²SCAN", "program": "our DFT code", "energy_above_hull_meV_per_atom": 59, "magnetic_order": "none"}, "notes_on_the_results": {"notes": ["By Löwdin's projections, Ge's p orbital along the axis of Vzz holds 1.13 electrons, and the two across it 1.09 each on average. These counts move charge from anions to cations, so they compare only between sites with like neighbours, and to about 0.03 electron. In our tests an imbalance of under 0.2 electron followed the gradient poorly.", "The gradient at Ni1, Ni2 and Ni3 is less sure than the known error says. In our repeats of gradients over 0.3 × 10²¹ V/m² that passed our other checks, our DFT code's and VASP's sizes differed by over a quarter at 17 of 48 sites of Ni and 12 of 44 of Ir, against 4% of all others.", "At Ni1, Ni2, Ni3 and P, a coarser mesh of k-points may change the gradient by up to a quarter, or by 0.04 × 10²¹ V/m² where it is small.", "Where the asymmetry is near 1, Vzz's sign and axis say little.", "The remaining notes are on the crystal's structure and ground state.", "The crystal's relaxation moved far from the starting structure.", "The crystal's relaxation began in space group C2/m with 11 atoms in the primitive cell, and ended within 0.03 Å of the higher symmetry of space group Immm."]}, "run_times": {"this_property": ["Our DFT code, r²SCAN single point with electric field gradients, 2 runs (11 atoms): 30 s (800 k-points) and 79 s (1,536 k-points) on 16 vCPUs (Intel Xeon).", "Our DFT code, r²SCAN single point (11 atoms, 800 k-points): 46 s on 16 vCPUs (Intel Xeon).", "Together these used 41 vCPU-minutes."]}}